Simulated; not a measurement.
{"step": "Co(acac)* → Co* + acac*", "abbreviations": {"acac": "acetylacetonate, C5H7O2"}, "face": "CoSi₂(110)", "about": "Part of a network of reactions for the thermal atomic layer deposition of CoSi2 on itself. The slab was cut from the crystal at rev-vdW-DF2's lattice (a = 5.349 Å), and is 7.6 Å thick, with its lowest 60% of atoms held and Co and Si outermost. In rev-vdW-DF2 its surface energy is 16% above that of the lowest face that was tried, (111), at chemical potentials midway between those of the film's equilibria with its two neighbouring solids. In rev-vdW-DF2's tests of this slab with Cl, CO and an adatom, a finer k-mesh than the energies' moved an energy of adsorption by up to 0.03 eV (1.8%), a wider cell (where the site was the same) by 0.02 eV (1.3%), and more held layers by 0.03 eV (1.8%), where the percentages are of those energies' mean size.", "method": "Plane-wave PAW DFT in our DFT code. rev-vdW-DF2 made the structures and vibrations, from starts that learned potentials proposed, and r²SCAN+rVV10, optB88-vdW and RPBE are single points on those structures. optB88-vdW is close kin to rev-vdW-DF2, so their agreement shows little, and RPBE has no dispersion, so it binds large fragments too weakly. A star marks what is adsorbed. Each fragment is alone in its cell on a clean face, where a film that grows is crowded and rough. Energies are electronic, with no zero-point energy unless they say so. The slab is Co30Si60, with its lowest 54 atoms held, in a cell of 1.21 nm² by 25 Å, with a dipole correction. Its k-mesh is 2×2 shifted for structures and 3×3 shifted for energies, which are extrapolated from a Gaussian smearing of 0.2 eV. Each energy had a search for lower electronic states. rev-vdW-DF2's also tested for a magnet, and the other methods have spin only where it found one. Wavenumbers are with the slab held still, so by the reduced mass the stretch of a bond to one of its atoms is too low, by up to about half where that atom is much the lighter. Reactants and products are each at their lowest found, and apart, from runs that aren't among those timed here. Atoms count as bonded within 1.22 times the sum of their covalent radii plus 0.1 Å, and hollows of different stacking aren't told apart.", "search": "The learned potential PET-MAD began 32 scans, and refined the lowest, which it also tried at 24 other places. Another learned potential climbed from 32 copies of the lowest tops. DFT tried 3 of the lowest paths, and a lower one may exist. Moves between sites and conformers are taken to be faster than the step. One calculator jumped between all these structures, which is the likely cause of any warning on its trajectory's energy.", "known_errors": ["Against 15 barriers of small molecules on Ru, Rh, Ir and NiAl, derived from measurements (three are those of functionals that match molecular beams, one of them RPBE), the mean absolute error was 0.41 eV (46% of the mean size) in rev-vdW-DF2, 0.50 (55%) in r²SCAN+rVV10, 0.35 (39%) in optB88-vdW and 0.16 (18%) in RPBE. On average rev-vdW-DF2 put the 7 from the gas 0.56 eV (77%) too low, the 5 splittings on the surface 0.29 eV (31%) too low and the 3 recombinations 0.28 eV (22%) too high. In rev-vdW-DF2, 29 differences between them of over 0.2 eV (0.87 on average) were 58% off, and 86% had the right sign. So rev-vdW-DF2 missed our pass mark (0.2 eV and 25%, with differences under 50% off and 85% right in sign). RPBE met it. Trends between faces are barely tested. No measured case had a halogen, a precursor or a large ligand, or was on Mo or a silicide.", "In all 26 whole reactions that were checked against tabulated enthalpies (of metal halides, carbonyls and RuO₄), all four methods put the way from the gaseous precursor to the film too far uphill, by a mean 1.6 to 1.9 eV a molecule (47% to 57% of the mean size). Their spread doesn't show this error, and how it's shared among the steps is unknown.", "A random 162 steps were searched again on PET-MAD alone, about three times as hard and from another seed. In rev-vdW-DF2 its top was over 0.1 eV lower (about 14% of a typical barrier) in 24, and that much higher in 11. Only 10 of the lower ones were converged saddles that lead to the products, and those were at most 0.5 eV lower.", "As a test of the program alone, VASP made r²SCAN+rVV10 single points on the same structures for 1099 steps of smaller fragments without spin. Its barriers differed from our DFT code's by a mean 0.004 eV (0.6% of their mean size), and by at most 0.03."], "outcome": "The top is a saddle that was converged on DFT's forces, with a negative curvature along its mode. DFT relaxations from its two sides gave the structures before and after it. Those could stop at 0.05 eV/Å, so either may be a shelf and no true minimum.", "top_above_the_reactants_eV": {"rev-vdW-DF2": 0.66, "r²SCAN+rVV10": 0.72, "optB88-vdW": 0.59, "RPBE": 0.62, "range": "0.13 eV, 20% of their mean size (0.13 eV without RPBE)"}, "reaction_energy_eV": {"rev-vdW-DF2": -0.72, "r²SCAN+rVV10": -0.77, "optB88-vdW": -0.75, "RPBE": -0.8, "range": "0.08 eV, 11% of their mean size (0.05 eV without RPBE)", "signs": "agree"}, "rates": {"about": "By transition-state theory, at kT/h over the highest in free energy of the top and the two sides, with no tunnelling, diffusion or count of equivalent paths. Where two fragments meet, a constant is per site, and is to be multiplied by both coverages. The adsorbate's atoms vibrate harmonically on a rigid slab, with imaginary modes and those under 50 cm⁻¹ raised to that, which understates the entropy of what is loosely bound.", "°C": [200, 300, 400], "forward": {"rev-vdW-DF2_zero_point_change_to_the_top_eV": 0.0, "rev-vdW-DF2_prefactor_over_the_top_at_300_°C_per_s": "1.9e+12", "log10_rate_constant_per_s": {"rev-vdW-DF2": [5.2, 6.5, 7.3], "r²SCAN+rVV10": [4.6, 6.0, 6.9], "optB88-vdW": [6.0, 7.1, 7.9], "RPBE": [5.7, 6.8, 7.7], "range": [1.4, 1.1, 1.0], "range_without_RPBE": [1.4, 1.1, 1.0]}}, "backward": {"rev-vdW-DF2_zero_point_change_to_the_top_eV": -0.02, "rev-vdW-DF2_prefactor_over_the_top_at_300_°C_per_s": "5.6e+12", "log10_rate_constant_per_s": {"rev-vdW-DF2": [-1.9, 0.7, 2.5], "r²SCAN+rVV10": [-3.1, -0.3, 1.7], "optB88-vdW": [-1.5, 1.0, 2.8], "RPBE": [-2.3, 0.4, 2.2], "range": [1.6, 1.3, 1.1], "range_without_RPBE": [1.6, 1.3, 1.1]}}}, "in_rev-vdW-DF2": {"apart": {"Co(acac)*": "Co to 4 Co and 6 Si; O to 1 Co; C to 1 Si; O to 1 Si", "Co*": "Co to 4 Co and 6 Si", "acac*": "C to 1 Si; O to 1 Si (×2); C to 1 Co (×2)"}, "along_the_path": {"before": {"eV_against_the_top_on_the_structures_mesh": -0.27, "parting_Co1–C6_Å": 2.16, "bonded": "Co to 4 Co and 6 Si; O to 1 Co and 1 Si (×2); C to 1 Si"}, "top": {"eV_against_the_top_on_the_structures_mesh": 0.0, "parting_Co1–C6_Å": 2.84, "bonded": "Co to 4 Co and 6 Si; O to 1 Co and 1 Si (×2); C to 1 Si"}, "after": {"eV_against_the_top_on_the_structures_mesh": -0.06, "parting_Co1–C6_Å": 3.24, "bonded": "Co to 4 Co and 6 Si; O to 1 Co and 1 Si (×2); C to 1 Si"}}, "at_the_top": {"bonds_to_the_slab_Å": {"Co1–Si(s)": [2.3, 2.33, 2.34, 2.4, 2.43, 2.79], "Co1–Co(s)": [2.56, 2.58, 2.67, 2.69], "O7–Si(s)": [1.87], "O7–Co(s)": [2.06], "C10–Si(s)": [1.98], "O15–Si(s)": [1.71], "O15–Co(s)": [2.2]}, "own_bonds_Å": {"C2–C6": 1.49, "C6–O7": 1.38, "C6–C8": 1.36, "C8–C10": 1.51, "C10–C11": 1.52, "C10–O15": 1.46}, "bader_charge_e": -2.26, "bader_charges_e": {"Co1": -0.2, "C2": 0.03, "C6": 0.44, "O7": -1.27, "C8": -0.06, "C10": -0.11, "C11": 0.03, "O15": -1.29}, "work_function_eV": {"clean": 5.09, "with_it": 4.37}, "d_band_centre_of_the_bonded_atoms_when_clean_eV": -1.29, "largest_move_of_a_slab_atom_Å": 0.74, "wavenumbers_cm-1": "59i 92 142 156 173 184 198 206 220 234 253 271 294 342 436 475 515 563 588 650 771 831 879 916 984 1006 1036 1066 1130 1156 1237 1347 1358 1409 1417 1419 1427 1576 2925 2932 2982 2991 3009 3036 3075", "structure_Å": "Co1 0.00 0.00 -0.02; C2 1.67 -0.11 3.30; H3 2.23 0.40 4.10; H4 1.01 -0.86 3.74; H5 2.42 -0.62 2.66; C6 0.89 0.89 2.53; O7 1.62 1.79 1.77; C8 -0.44 1.15 2.60; H9 -1.11 0.53 3.20; C10 -0.92 2.45 2.02; C11 -1.03 3.56 3.04; H12 -1.38 4.49 2.56; H13 -0.05 3.76 3.49; H14 -1.74 3.28 3.84; O15 -2.23 2.21 1.43; Co(s) -0.54 1.95 -1.62; Co(s) 0.65 -1.61 -1.90; Si(s) 1.34 0.62 -1.91; Si(s) -1.27 -0.34 -1.95; Co(s) 2.46 1.09 0.02; Co(s) -2.54 -0.81 -0.09; Si(s) -2.03 1.34 -0.03; Si(s) -0.70 -2.19 0.01; Si(s) 0.46 2.67 0.62; Si(s) 1.97 -1.24 -0.04; Co(s) -3.81 2.96 0.09"}}, "run_times": ["a search for a fragment's poses with the learned potential PET-MAD (105 atoms): 1,474 s on 16 vCPUs (Intel Xeon).", "a search for a step's saddles with the learned potential PET-MAD (105 atoms): 3,698 s on 16 vCPUs (AMD EPYC).", "rev-vdW-DF2 search for a saddle and its ends in our DFT code, with the learned potential PET-MAD choosing the steps, 2 runs (105 atoms): 731 to 1,356 s each on 16 vCPUs (AMD EPYC, Intel Xeon).", "rev-vdW-DF2 relaxation of a slab in our DFT code (90 atoms): 25 s on 16 vCPUs (AMD EPYC).", "rev-vdW-DF2 single point on a slab in our DFT code, with a search for lower electronic states, 3 runs (90 to 105 atoms): 59 to 470 s each on 16 vCPUs (AMD EPYC, Intel Xeon).", "r²SCAN+rVV10 single point on a slab in our DFT code, with a search for lower electronic states, 2 runs (90 to 105 atoms): 132 to 567 s each on 16 vCPUs (AMD EPYC, Intel Xeon).", "optB88-vdW single point on a slab in our DFT code, with a search for lower electronic states, 2 runs (90 to 105 atoms): 65 to 154 s each on 16 vCPUs (AMD EPYC, Intel Xeon).", "RPBE single point on a slab in our DFT code, with a search for lower electronic states, 2 runs (90 to 105 atoms): 37 to 38 s each on 16 vCPUs (AMD EPYC).", "searches for saddles and their ends with a learned potential, and not DFT (105 atoms): 34 s on one shared H100.", "rev-vdW-DF2 force constants of an adsorbate by finite differences in our DFT code, 3 runs (105 atoms): 433 to 904 s each on 16 vCPUs (AMD EPYC)."]}